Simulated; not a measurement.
{"material": "amorphous SiO₂/largely crystalline HfO₂ with an oxide layer of Nb, at 10.9×10¹⁴ cations/cm²", "family": "thinner and thicker dipole layers between amorphous silica and largely crystalline hafnia", "design": {"dopant": "Nb", "codopant": null, "share": 50, "cations": 12}, "added_cations_1e14_per_cm2": {"Nb": 10.88}, "method": "Learned potentials made this structure. NEP89 quenched the two films, and PET-MAD relaxed them, and then, with every mass set to 25 u, melted the middle of the stack at 5000 K, held it at 3200 K for 4.5 ps, cooled it to 1400 K in 9 ps and then to 100 K, and relaxed it. r²SCAN at 500 eV (PAW, Γ point, dipole correction) then relaxed it for up to 12 steps, towards 0.12 eV/Å. Atoms tagged 0 stayed where the potentials put them, and those tagged 2 moved as one body. The undoped stacks' and crystalline oxides' values were calculated beforehand in the DFT code, with the same PAW files. A threshold shift is the vacuum step of a blank, which is the same stack with a layer of HfO₂, less this stack's. The blank's layer has as many cations as this one. What HSE06 adds to the blank is taken from a blank with eight. No cell was tested for whether bonds still join the silica to the hafnia.", "check_against_measurements": "At this dose the method failed its check. With La, Al and Y, mean shifts from the blank were 0.37 V off, where predicting no shift gives 0.29, though the three came out in the measured order. From the stack with no layer, which wasn't the check's zero, they were 0.20 V off. The measured values were interpolated or scaled from other doses, and the other elements and quantities are unchecked at this one. No measured shift was compared for Nb.", "limits": "There is no silicon channel, gate metal or fixed charge, and the layer was put at the interface by hand. The potentials have no explicit long-range electrostatics. PET-MAD's energies favour large dipoles more than r²SCAN's do, so it probably exaggerates differences between layers. The slab's free faces can set its gap. The melt's height is fixed by an assumed volume for each oxide, which the added thickness mostly repeats.", "note": "This is one small glass. Its step scatters from glass to glass by 0.6 to 1.2 V, depending on the layer, so only the mean of many is a prediction. A state's shares are as the DFT code divides it among the atoms, and another division would give other shares.", "zero_of_the_shifts": "The blank only adds HfO₂ to HfO₂, which should shift nothing, yet its vacuum step lies 0.41 ± 0.05 V from that of the stack with no layer, for an unknown cause. So the zero of these shifts is unsure by about that much, and those from the blank were mostly more negative than the measured ones.", "threshold_shift_of_all_cells_V": {"mean": -0.447, "standard_error": 0.063, "cells": 127, "mean_from_the_stack_with_no_layer": -0.03}, "r2SCAN": {"vacuum_step_hafnia_less_silica_eV": -1.776, "slab_gap_eV": 2.697, "highest_filled_state_shares": {"O": 0.95, "Si": 0.0, "Hf": 0.04, "Nb": 0.0}, "lowest_empty_state_shares": {"O": 0.3, "Si": 0.0, "Hf": 0.02, "Nb": 0.68}, "threshold_shift_V": -0.295, "largest_force_left_eV_per_angstrom": 0.311, "dopants": {"Nb": {"effective_coordination_number": 4.82, "oxygen_bond_angstrom": 1.928, "share_of_its_oxygens_on_Si": 0.22, "share_of_its_oxygens_on_Hf": 0.5}}, "Si_O_Si_bridges": 43, "oxygens_on_one_Si": 10, "O_O_bonds": 0}, "structure_from_the_learned_potentials": {"cell_angstrom": [10.5, 10.5, 32.0], "elements": "O O O Si O O Si Si O O O O O O Si O O Si Si O O O Si O O Si Si Si Si O O O Si Si O O O O O O O O O Si O Si O O O O O O Si Si Si O Si O Si O Si O O Si O Si Si O O O O O O O Hf Hf O O O Hf O O O Hf O Hf Hf O O O O Hf O Hf O O Hf O Hf O Hf O O Hf O Hf O O O O O O Hf O O O O Hf Hf Hf O O O O O Hf O Hf O O O Hf Hf Hf O O Hf O Hf O O O O O O O Nb Nb O O Nb O Nb Nb O O O O O Nb Nb O O Nb O Nb O O O O Nb O O O O Nb O O O O O O O Nb O O", "tags": "010101000100110001111001111100000010100001110011001100111000000011110011212111122111122221111111211112222122122221112211222111121211211221221121111111111111111111111111111111111111111111", "positions_angstrom": [[1.491, 1.993, 8.993], [2.125, 4.213, 10.306], [9.067, 2.102, 5.488], [5.846, 9.594, 10.979], [9.126, 8.83, 7.645], [4.531, 8.434, 15.026], [10.117, 4.784, 8.369], [3.852, 3.66, 6.657], [1.049, 8.034, 7.712], [5.009, 8.399, 10.36], [8.272, 7.332, 5.645], [5.706, 0.946, 8.214], [7.5, 2.081, 9.949], [0.391, 10.087, 9.238], [5.2, 6.271, 7.271], [8.322, 10.027, 5.45], [3.523, 3.583, 8.217], [0.786, 0.927, 10.01], [2.088, 4.387, 11.914], [0.512, 4.426, 12.348], [9.226, 8.894, 12.105], [2.605, 4.09, 5.744], [10.39, 8.672, 8.648], [1.815, 0.574, 11.267], [8.974, 6.16, 11.804], [8.534, 2.02, 11.195], [8.019, 9.784, 12.661], [9.632, 4.694, 11.518], [1.323, 4.971, 6.119], [8.034, 4.657, 5.841], [4.728, 7.453, 6.265], [4.507, 6.543, 8.718], [7.152, 0.854, 8.966], [3.943, 8.838, 6.561], [2.577, 7.629, 10.267], [4.949, 4.838, 6.567], [9.999, 4.692, 9.941], [9.481, 3.463, 7.665], [6.614, 1.457, 5.769], [8.233, 0.871, 7.747], [0.058, 4.29, 5.379], [6.992, 10.035, 9.891], [9.111, 2.24, 14.306], [3.884, 7.875, 9.357], [1.112, 4.947, 7.747], [1.286, 8.006, 6.099], [10.01, 1.63, 10.672], [3.772, 2.18, 10.341], [4.82, 10.1, 6.134], [6.773, 6.34, 7.532], [8.583, 3.505, 11.828], [9.907, 7.731, 9.855], [9.26, 3.594, 6.048], [5.319, 1.043, 6.624], [2.714, 2.999, 9.431], [2.837, 5.791, 12.22], [0.07, 2.098, 14.959], [9.29, 6.03, 7.73], [9.034, 8.709, 6.021], [0.013, 8.662, 5.371], [8.076, 6.075, 6.648], [2.578, 8.879, 5.711], [1.52, 6.485, 5.622], [8.101, 0.973, 6.124], [0.78, 1.646, 20.857], [2.298, 7.268, 11.815], [9.773, 7.535, 11.446], [0.725, 7.302, 12.053], [3.565, 8.89, 8.14], [4.25, 2.17, 6.228], [4.841, 0.239, 11.511], [8.046, 0.834, 12.178], [6.843, 5.508, 25.922], [2.036, 0.938, 16.747], [4.131, 5.745, 26.022], [4.47, 9.503, 22.266], [8.255, 2.468, 17.381], [3.279, 9.632, 23.937], [10.075, 8.712, 17.451], [4.248, 1.843, 26.062], [8.155, 0.394, 26.064], [7.31, 9.031, 19.28], [5.12, 3.766, 22.583], [9.579, 1.651, 22.061], [4.369, 1.967, 16.762], [6.912, 7.436, 25.236], [1.349, 3.701, 24.453], [5.209, 7.458, 26.455], [10.429, 3.626, 26.041], [8.829, 0.034, 21.041], [7.614, 4.255, 22.918], [6.401, 7.572, 20.616], [10.089, 3.645, 22.0], [6.861, 0.304, 20.51], [8.268, 1.401, 23.675], [1.56, 6.34, 14.805], [9.505, 9.216, 25.857], [1.8, 8.005, 18.281], [3.901, 5.746, 22.279], [2.708, 8.814, 21.299], [3.969, 2.439, 21.605], [7.972, 8.194, 26.629], [8.258, 6.318, 24.091], [9.121, 5.245, 25.616], [5.638, 2.092, 24.629], [1.11, 3.84, 20.685], [2.662, 2.252, 24.98], [4.841, 5.532, 24.207], [0.299, 10.29, 22.638], [2.277, 5.158, 25.459], [2.926, 0.135, 26.221], [8.43, 9.149, 24.147], [6.333, 4.014, 24.474], [3.012, 3.399, 20.083], [10.354, 7.373, 22.865], [2.467, 6.578, 23.166], [10.204, 6.905, 26.102], [4.12, 9.072, 25.691], [4.43, 4.769, 19.19], [3.44, 8.148, 19.455], [4.578, 3.793, 26.536], [5.439, 0.153, 26.182], [7.966, 3.432, 25.52], [0.168, 8.761, 20.394], [8.285, 4.807, 20.482], [9.154, 8.819, 22.187], [3.224, 6.166, 20.315], [9.332, 1.937, 25.399], [6.873, 9.206, 21.902], [0.153, 0.488, 26.009], [1.722, 9.101, 15.721], [0.119, 6.999, 19.008], [6.775, 0.252, 24.556], [9.346, 5.658, 22.262], [2.406, 3.787, 22.526], [2.824, 7.486, 25.917], [1.634, 0.356, 24.488], [5.464, 0.849, 21.998], [1.241, 6.963, 24.71], [5.746, 8.907, 24.289], [0.302, 1.969, 23.905], [10.487, 5.177, 24.045], [0.783, 8.932, 24.825], [5.768, 5.545, 20.717], [5.008, 9.257, 20.235], [5.824, 4.118, 17.791], [8.125, 0.863, 15.397], [10.042, 2.277, 17.712], [0.548, 5.768, 17.426], [6.651, 9.049, 12.258], [4.991, 7.762, 16.736], [2.992, 4.691, 17.798], [3.032, 1.881, 15.379], [2.675, 7.87, 14.783], [3.457, 6.597, 16.251], [7.904, 10.281, 16.906], [8.058, 9.875, 14.265], [7.775, 2.163, 20.97], [4.969, 7.469, 22.119], [6.092, 2.335, 17.388], [1.189, 9.898, 17.542], [4.244, 9.1, 17.649], [5.379, 3.069, 20.152], [3.374, 1.337, 12.007], [2.255, 10.219, 19.163], [1.933, 5.157, 16.368], [2.797, 3.711, 15.291], [0.352, 5.74, 20.587], [8.681, 6.922, 18.602], [6.255, 1.074, 18.709], [8.164, 8.518, 17.704], [2.917, 0.702, 21.979], [0.117, 3.446, 18.963], [10.42, 0.607, 18.481], [6.57, 1.835, 15.514], [1.379, 10.224, 20.928], [8.244, 7.176, 21.363], [0.358, 3.262, 16.13], [5.026, 6.886, 18.655], [1.367, 1.672, 14.178], [6.898, 7.72, 16.538], [3.902, 1.104, 13.908], [10.116, 0.862, 16.007], [6.914, 3.896, 21.154], [2.877, 8.297, 12.918], [2.893, 3.143, 12.544]]}, "structure_after_r2SCAN": {"cell_angstrom": [10.5, 10.5, 32.0], "elements": "O O O Si O O Si Si O O O O O O Si O O Si Si O O O Si O O Si Si Si Si O O O Si Si O O O O O O O O O Si O Si O O O O O O Si Si Si O Si O Si O Si O O Si O Si Si O O O O O O O Hf Hf O O O Hf O O O Hf O Hf Hf O O O O Hf O Hf O O Hf O Hf O Hf O O Hf O Hf O O O O O O Hf O O O O Hf Hf Hf O O O O O Hf O Hf O O O Hf Hf Hf O O Hf O Hf O O O O O O O Nb Nb O O Nb O Nb Nb O O O O O Nb Nb O O Nb O Nb O O O O Nb O O O O Nb O O O O O O O Nb O O", "tags": "010101000100110001111001111100000010100001110011001100111000000011110011212111122111122221111111211112222122122221112211222111121211211221221121111111111111111111111111111111111111111111", "positions_angstrom": [[1.491, 1.993, 8.993], [2.095, 4.229, 10.29], [9.067, 2.102, 5.488], [5.832, 9.613, 11.007], [9.126, 8.83, 7.645], [5.17, 8.253, 15.114], [10.117, 4.784, 8.369], [3.852, 3.66, 6.657], [1.049, 8.034, 7.712], [5.194, 8.33, 10.31], [8.272, 7.332, 5.645], [5.706, 0.946, 8.214], [7.492, 2.1, 9.95], [0.381, 10.085, 9.286], [5.2, 6.271, 7.271], [8.322, 10.027, 5.45], [3.523, 3.583, 8.217], [0.796, 0.94, 10.057], [2.068, 4.452, 11.888], [0.509, 4.538, 12.338], [9.178, 9.015, 11.869], [2.605, 4.09, 5.744], [10.39, 8.672, 8.648], [1.806, 0.685, 11.342], [9.069, 6.266, 11.844], [8.54, 2.088, 11.192], [8.071, 9.883, 12.638], [9.632, 4.771, 11.518], [1.323, 4.971, 6.119], [8.034, 4.657, 5.841], [4.728, 7.453, 6.265], [4.507, 6.543, 8.718], [7.152, 0.854, 8.966], [3.943, 8.838, 6.561], [2.69, 7.797, 10.379], [4.949, 4.838, 6.567], [9.964, 4.715, 9.94], [9.481, 3.463, 7.665], [6.614, 1.457, 5.769], [8.233, 0.871, 7.747], [0.058, 4.29, 5.379], [7.012, 10.088, 9.957], [10.2, 1.9, 14.099], [3.955, 7.905, 9.379], [1.112, 4.947, 7.747], [1.286, 8.006, 6.099], [9.992, 1.668, 10.649], [3.764, 2.267, 10.443], [4.82, 10.1, 6.134], [6.773, 6.34, 7.532], [8.588, 3.576, 11.838], [10.035, 7.668, 9.844], [9.26, 3.594, 6.048], [5.319, 1.043, 6.624], [2.709, 3.007, 9.444], [2.826, 5.847, 12.157], [1.054, 1.879, 14.969], [9.29, 6.03, 7.73], [9.034, 8.709, 6.021], [0.013, 8.662, 5.371], [8.076, 6.075, 6.648], [2.578, 8.879, 5.711], [1.52, 6.485, 5.622], [8.101, 0.973, 6.124], [1.651, 1.631, 21.053], [2.383, 7.381, 11.913], [9.868, 7.632, 11.442], [0.807, 7.581, 12.156], [3.565, 8.89, 8.14], [4.25, 2.17, 6.228], [4.647, 0.122, 11.404], [8.078, 0.968, 12.274], [7.747, 5.53, 26.165], [2.989, 0.76, 16.838], [5.035, 5.767, 26.264], [5.375, 9.44, 22.502], [9.2, 2.519, 17.804], [4.184, 9.636, 24.174], [10.896, 8.75, 17.735], [5.151, 1.865, 26.304], [9.059, 0.416, 26.306], [8.216, 9.083, 19.474], [6.034, 3.789, 22.825], [10.481, 1.661, 22.305], [5.615, 1.428, 16.577], [7.816, 7.458, 25.478], [2.253, 3.723, 24.695], [6.113, 7.48, 26.697], [11.332, 3.648, 26.284], [9.727, 0.042, 21.29], [8.516, 4.297, 23.149], [7.348, 7.56, 20.836], [11.009, 3.649, 22.206], [7.772, 0.323, 20.772], [9.17, 1.425, 23.925], [2.328, 6.053, 14.956], [10.409, 9.238, 26.1], [2.626, 7.932, 18.559], [4.779, 5.732, 22.526], [3.617, 8.793, 21.533], [4.866, 2.432, 21.881], [8.875, 8.216, 26.871], [9.162, 6.34, 24.333], [10.025, 5.267, 25.858], [6.542, 2.114, 24.871], [1.992, 3.812, 20.85], [3.565, 2.274, 25.222], [5.745, 5.554, 24.45], [1.19, 10.304, 22.879], [3.181, 5.18, 25.701], [3.83, 0.157, 26.464], [9.334, 9.171, 24.389], [7.237, 4.036, 24.716], [3.91, 3.34, 20.33], [11.264, 7.366, 23.106], [3.392, 6.61, 23.418], [11.108, 6.927, 26.344], [5.024, 9.094, 25.934], [5.285, 4.669, 19.376], [4.304, 8.057, 19.674], [5.482, 3.815, 26.779], [6.343, 0.175, 26.424], [8.87, 3.454, 25.763], [1.049, 8.764, 20.661], [9.205, 4.777, 20.701], [10.078, 8.82, 22.431], [4.125, 6.101, 20.564], [10.236, 1.959, 25.641], [7.779, 9.189, 22.112], [1.057, 0.51, 26.251], [2.443, 8.846, 15.983], [0.906, 6.993, 19.197], [7.679, 0.274, 24.798], [10.256, 5.65, 22.495], [3.315, 3.812, 22.752], [3.728, 7.508, 26.16], [2.538, 0.378, 24.731], [6.341, 0.803, 22.252], [2.144, 6.985, 24.952], [6.649, 8.929, 24.531], [1.203, 1.993, 24.141], [11.38, 5.178, 24.276], [1.686, 8.954, 25.067], [6.705, 5.545, 20.802], [5.901, 9.145, 20.438], [6.55, 3.817, 17.925], [9.035, 0.754, 15.28], [10.991, 2.251, 17.802], [1.417, 5.731, 17.627], [6.628, 9.233, 12.366], [5.716, 7.675, 16.878], [3.811, 4.561, 18.012], [4.118, 1.698, 15.433], [3.336, 7.674, 14.926], [4.188, 6.444, 16.41], [8.722, 10.306, 16.894], [8.451, 9.826, 14.212], [8.658, 2.166, 21.272], [5.925, 7.414, 22.346], [7.143, 2.154, 17.497], [2.124, 9.841, 17.749], [4.977, 9.012, 17.801], [6.274, 3.046, 20.441], [3.42, 1.44, 12.113], [3.137, 10.173, 19.399], [2.732, 4.988, 16.574], [3.796, 3.462, 15.575], [1.224, 5.725, 20.746], [9.456, 6.935, 18.721], [7.162, 1.054, 18.96], [8.97, 8.566, 17.863], [3.776, 0.712, 22.241], [1.232, 3.396, 19.013], [11.37, 0.613, 18.6], [7.845, 2.09, 15.57], [2.284, 10.209, 21.175], [9.189, 7.181, 21.558], [1.257, 3.144, 16.078], [5.733, 6.738, 18.691], [2.355, 1.277, 14.262], [7.622, 7.76, 16.761], [4.73, 1.44, 13.678], [10.94, 0.812, 16.102], [7.805, 3.917, 21.384], [3.135, 8.217, 13.085], [2.8, 3.229, 12.625]]}, "run_times": ["melt and quench of 2 cells with the learned potential PET-MAD, 64 runs (186 atoms): 3,165 to 6,610 s each on 4 vCPUs (AMD EPYC, Intel Xeon).", "r²SCAN relaxation, 128 runs (186 atoms): 113 to 1,153 s each on 16 vCPUs (AMD EPYC, Intel Xeon).", "HSE06 single point, 4 runs (186 atoms): 591 to 1,228 s each on 16 vCPUs (AMD EPYC, Intel Xeon)."]}